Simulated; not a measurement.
{"formula": "Cr2As3", "space_group": "C2/m", "property": "electric field gradients and quadrupole couplings", "method": {"name": "r²SCAN", "program": "dft", "known_error": "In our tests on 74 crystals, none a known magnet or with a U, 83 quadrupole couplings lay typically 10% from the measured ones, but small ones can be far off, and in four salts with nearly degenerate d orbitals Fe's Mössbauer splittings were mostly 1.6 to 3 times too large."}, "notes": ["The gradients are for atoms at rest. Vzz is the tensor's principal value of largest size. A coupling is the size of eQVzz/h, for the isotope's tabulated quadrupole moment Q (Stone, IAEA, INDC(NDS)-0833, 2021). A site's number counts its element's sites in the structure's order.", "The gradients are those of the magnetic state, whose order, uneven filling of the orbitals or slight distortion can give a site a gradient or an asymmetry that the structure's symmetry forbids. Where it makes a site's atoms differ, the largest is given. An NQR line leaves out the hyperfine field of that order, which would split it.", "The remaining notes are on the crystal's structure and ground state.", "r²SCAN puts the magnetic metals Cr, Fe and Co too low in energy beside many of their compounds, so one that has been made can seem unstable, most of all where that element is among its competing phases.", "r²SCAN can give a metal moments that are too large, or that the real one lacks, and can choose the wrong order.", "r²SCAN's large moments on Cr made several metals' volumes over 5% too large in our tests."], "caution": "Some of these results are doubtful; see the notes after them.", "structure": {"cell": {"a": 12.465, "b": 3.616, "c": 9.098, "beta": 122.69}, "sites": [["Cr", "4i", 0.1327, 0, 0.3523], ["Cr", "4i", 0.2466, 0, 0.1384], ["As", "4i", 0.1029, 0, 0.8218], ["As", "4i", 0.3741, 0, 0.4634], ["As", "4i", 0.3947, 0, 0.8641]], "relaxed_in": "r²SCAN", "starting_structure": "a guess, made by putting other elements into another crystal's structure, and relaxing or resizing it with learned potentials"}, "values": {"sites": {"Cr1": {"Vzz_1e21_V_per_m2": -1.16, "asymmetry": 0.3, "isotope": "53Cr", "quadrupole_coupling_size_MHz": 4.2, "highest_NQR_line_MHz": 2.13}, "Cr2": {"Vzz_1e21_V_per_m2": -3.12, "asymmetry": 0.17, "isotope": "53Cr", "quadrupole_coupling_size_MHz": 11.3, "highest_NQR_line_MHz": 5.69}, "As1": {"Vzz_1e21_V_per_m2": -12.7, "asymmetry": 0.78, "Vzz_axis": "towards a neighbouring Cr", "isotope": "75As", "quadrupole_coupling_size_MHz": 95.6, "highest_NQR_line_MHz": 52.5}, "As2": {"Vzz_1e21_V_per_m2": 11.7, "asymmetry": 0.27, "Vzz_axis": "towards a neighbouring Cr", "isotope": "75As", "quadrupole_coupling_size_MHz": 88.1, "highest_NQR_line_MHz": 44.6}, "As3": {"Vzz_1e21_V_per_m2": 13.3, "asymmetry": 0.1, "Vzz_axis": "towards a neighbouring As", "isotope": "75As", "quadrupole_coupling_size_MHz": 99.6, "highest_NQR_line_MHz": 49.9}}}, "ground_state": {"method": "r²SCAN", "program": "dft", "energy_above_hull_meV_per_atom": 96, "magnetic_order": "antiferromagnetic"}, "notes_on_the_results": {"notes": ["By Löwdin's projections, As1's p orbital along the axis of Vzz holds 1.31 electrons, and the two across it 1.14 each on average; As2's p orbital along the axis of Vzz holds 1.12 electrons, and the two across it 1.24 each on average; As3's p orbital along the axis of Vzz holds 1.02 electrons, and the two across it 1.27 each on average. These counts move charge from anions to cations, so they compare only between sites with like neighbours, and to about 0.03 electron. In our tests such counts followed large changes of a gradient, but not always those of about 10%.", "At Cr1 and Cr2, a coarser mesh of k-points may change the gradient by up to a quarter, or by 0.04 × 10²¹ V/m² where it is small."]}, "run_times": {"this_property": ["r²SCAN single point with electric field gradients, 2 runs (20 atoms, spin-polarised): 93 s (300 k-points) and 2.7 min (540 k-points) on 16 vCPUs (AMD EPYC).", "r²SCAN single point (20 atoms, 300 k-points, spin-polarised): 2.3 min on 16 vCPUs (AMD EPYC).", "Together these used 1.8 vCPU-hours."]}}